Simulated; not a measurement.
{"formula": "Bi2RhS4Cl", "space_group": "C2/m", "property": "orbital make-up of the electronic states", "method": {"name": "r²SCAN+rVV10, with Löwdin's projections of the states", "program": "our DFT code", "known_error": "In our tests on 61 crystals, our DFT code and VASP agreed within 0.05 eV on a centre and 1 point on a share nine times in ten, but another choice of orbitals often changes a share by 10 to 60% of itself, and typically moves a centre by 0.1 eV, or by 0.3 for an early metal's d and 0.7 for a metal's p."}, "notes": ["Our DFT code projects the states on free atoms' orbitals, made orthogonal by Löwdin's method, and our own script averages over energy, so counts and shares are approximate.", "A shell's centre is the mean energy of the middle 80% of its filled states, over all its element's atoms, and its marks are the means around their 10% and 90% points. Its count includes its share of the bonds, so a formally empty shell has one too.", "The shares of the highest filled and the lowest empty state are means over any states that are degenerate with them. Those within 0.3 eV can differ, since a flatter band nearby can outweigh that state.", "The rest of the states lies in shells that aren't named, such as most elements' outer s, or in no orbital, as between the atoms. Most metals' empty p shells aren't projected on, so their neighbours' counts and shares take in part of that weight.", "These states are calculated without spin–orbit coupling, which would split Bi 6p."], "caution": "The crystal's structure or ground state is in some doubt; see the notes after the results.", "values": {"filled_shells": {"Bi 6s": {"electrons_per_atom": 1.9, "centre_eV": -10.23, "lower_mark_eV": -14.2, "upper_mark_eV": -3.7}, "Bi 6p": {"electrons_per_atom": 2.2, "centre_eV": null, "lower_mark_eV": null, "upper_mark_eV": -1.2}, "Rh 4d": {"electrons_per_atom": 7.8, "centre_eV": -2.54, "lower_mark_eV": -5.0, "upper_mark_eV": -0.7}, "S 3p": {"electrons_per_atom": 4.5, "centre_eV": -3.06, "lower_mark_eV": -5.7, "upper_mark_eV": -0.9}, "Cl 3p": {"electrons_per_atom": 5.5, "centre_eV": -2.95, "lower_mark_eV": -4.8, "upper_mark_eV": -1.4}}, "shares_within_0.3_eV_of_the_valence_band_top_percent": {"Rh 4d": 37, "S 3p": 36, "Bi 6p": 10, "Cl 3p": 9, "Bi 6s": 6, "the rest": 2}, "shares_within_0.3_eV_of_the_conduction_band_bottom_percent": {"Rh 4d": 40, "S 3p": 28, "Bi 6p": 17, "Bi 6s": 1, "Cl 3p": 1, "the rest": 13}, "shares_of_the_highest_filled_state_percent": {"Rh 4d": 38, "S 3p": 34, "Cl 3p": 12, "Bi 6p": 8, "Bi 6s": 7, "the rest": 1}, "shares_of_the_lowest_empty_state_percent": {"Rh 4d": 43, "Bi 6p": 28, "S 3p": 10, "the rest": 19}}, "structure": {"cell": {"a": 11.583, "b": 3.766, "c": 8.978, "beta": 115.24}, "sites": [["Bi", "4i", 0.1945, 0, 0.7407], ["Rh", "2a", 0, 0, 0], ["S", "4i", 0.1542, 0, 0.2841], ["S", "4i", 0.3871, 0, 0.0436], ["Cl", "2d", 0, 0.5, 0.5]], "relaxed_in": "r²SCAN+rVV10", "starting_structure": "a calculated one, made by putting other elements into a structure from the Materials Project or the Crystallography Open Database and relaxing it with the learned potential PET-OMat"}, "ground_state": {"method": "r²SCAN+rVV10", "program": "our DFT code", "energy_above_hull_meV_per_atom": 36, "magnetic_order": "none"}, "notes_on_the_results": {"notes": ["Part of Bi 6p lies far down, among the s bands, which pull its lower mark down to −13.1 eV, and can pull its centre too, which comes out at −4.65 eV, so neither is given as a value.", "Energies are from the valence-band top, and states are counted down to −12 eV, or −17 for Bi 6s, Bi 6p, S 3p and Cl 3p. A shell may have gaps between its marks, so its centre is a mean and needn't be a level. Weight in a distant band can pull a mark far out, and the centre too.", "The remaining notes are on the crystal's structure and ground state.", "In our tests on compounds of Rh, Ir, Pd, Pt or Au with oxygen or a halogen, so narrow a gap in r²SCAN+rVV10 was typically 45 to 65% narrower than HSE06's, which may itself be too wide."]}, "run_times": {"this_property": ["Our DFT code, r²SCAN+rVV10 single point with density of states (8 atoms, 9×9×9 k-mesh, 16×16×16 k-mesh for the density of states): 94 s on 16 vCPUs (Intel Xeon)."]}}